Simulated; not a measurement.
{"formula": "BaPtGe", "space_group": "Pnma", "property": "plasma frequency and Fermi velocity", "method": {"name": "r²SCAN", "program": "The DFT code and BoltzTraP2 26.3.1", "known_error": "In our tests on 28 metals, its plasma frequencies missed the measured ones by 13% in the median and were mostly too high, most of all in the magnets Fe and FeSn, at 1.7 and 2.6 times the measured."}, "notes": ["BoltzTraP2 interpolated the bands from 760 irreducible k-points. The sums over the Fermi surface are at 300 K, without spin–orbit coupling. The plasma frequency is Drude's, unscreened. All electrons are taken to have one mean free path λ, which isn't calculated. Correlations that make electrons heavier are left out."], "caution": "Some of these results are doubtful; see the notes after them.", "values": {"plasma_frequency_eV": 1.14, "rms_fermi_velocity_1e5_m_per_s": 2.59, "resistivity_times_mean_free_path_1e-16_ohm_m2": 106, "lowest_plasma_frequency_eV": 0.74, "highest_plasma_frequency_eV": 1.5, "resistivity_times_mean_free_path_along_best_axis_1e-16_ohm_m2": 67.8, "resistivity_times_mean_free_path_along_worst_axis_1e-16_ohm_m2": 214}, "structure": {"cell": {"a": 6.264, "b": 4.42, "c": 11.883}, "sites": [["Ba", "4c", 0.1274, 0.25, 0.144], ["Pt", "4c", 0.1206, 0.25, 0.4566], ["Ge", "4c", 0.3697, 0.25, 0.8712]], "relaxed_in": "r²SCAN", "starting_structure": "a guess, made by putting other elements into another crystal's structure, and relaxing or resizing it with learned potentials"}, "ground_state": {"method": "r²SCAN", "program": "dft", "energy_above_hull_meV_per_atom": 114, "magnetic_order": "none"}, "notes_on_the_results": {"notes": ["The plasma frequency is 1.50 eV along b, 1.06 along c and 0.74 along a, with a root mean square of 1.14. On their own k-mesh, these sums have 0.20 states per eV and atom at the Fermi level.", "The resistivity times λ is 67.8 × 10⁻¹⁶ Ω m² along b, 112 along c and 214 along a, with a harmonic mean of 106.", "In this method it has few carriers, whose number rests on a slight overlap of the bands, so these figures are only rough.", "The remaining notes are on the crystal's structure and ground state.", "The crystal lies 114 meV per atom above another structure of this formula, a measured one (COD 1527354) in space group P2_13."]}, "run_times": {"this_property": ["r²SCAN single point with band energies, 7 runs (12 atoms, 140 k-points): from 16 s (bands at 54 k-points) to 43 s (bands at 320 k-points) on 16 vCPUs (Intel Xeon), summing to 3.7 min.", "BoltzTraP2, band interpolation and Boltzmann transport, 4 runs (12 atoms, 6 bands): from 3 s (54 irreducible k-points) to 5 s (760 irreducible k-points) on 4 vCPUs (Intel Xeon), summing to 14 s.", "Together these used 60 vCPU-minutes."]}}